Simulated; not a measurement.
{"formula": "Ta4NbRu5", "space_group": "P4/mmm", "property": "Bader charges", "method": {"name": "r²SCAN, with Bader's analysis of the density", "program": "our DFT code", "known_error": "In our tests on over 100 crystals, our DFT code's and VASP's mean charges of an element differed by 0.01 e in the median, and by about 0.3 e at most, in perchlorates, where our DFT code's match a calculation with all the electrons."}, "notes": ["Sites are numbered by element in the order of the structure's list, and are given only where an element's atoms differ by 0.05 e or more.", "A Bader charge is not an oxidation state: in a salt it's usually smaller, and in an alloy it also counts how the atoms share the space.", "Our own script averages the atoms' charges, and gives any maximum of the density on a bond between two like atoms of a non-metal or metalloid to those atoms.", "Electrons between the atoms, as in an electride, count as an atom's unless the density has a maximum there.", "The values leave out spin–orbit coupling."], "caution": "The crystal's structure or ground state is in some doubt; see the notes after the results.", "values": {"mean_charges_e": {"Ta": 1.23, "Nb": 1.01, "Ru": -1.19}, "charges_of_unlike_sites_e": {"Ta1": 1.29, "Ta2": 1.17}, "mean_basin_volumes_Å3": {"Ta": 13.2, "Nb": 14.8, "Ru": 18.1}}, "structure": {"cell": {"a": 3.05, "c": 17.002}, "sites": [["Ta", "2g", 0, 0, 0.2011], ["Ta", "2g", 0, 0, 0.4003], ["Nb", "1a", 0, 0, 0], ["Ru", "1d", 0.5, 0.5, 0.5], ["Ru", "2h", 0.5, 0.5, 0.1112], ["Ru", "2h", 0.5, 0.5, 0.2977]], "relaxed_in": "r²SCAN", "starting_structure": "a calculated one from the Alexandria database"}, "ground_state": {"method": "r²SCAN", "program": "our DFT code", "energy_above_hull_meV_per_atom": 60, "magnetic_order": "ferromagnetic", "kind_of_order_is_decided_in_this_method": false}, "notes_on_the_results": {"notes": ["The remaining notes are on the crystal's structure and ground state.", "The magnetic order is undecided, since the lowest states are too close to rank with confidence. DFT often gives a metal weak moments that the real one lacks, so this one's may not be real."]}, "run_times": {"this_property": ["Our DFT code, r²SCAN single point with Bader charges (10 atoms, 512 k-points, spin-polarised): 2.2 min on 4 vCPUs (Intel Xeon)."]}}